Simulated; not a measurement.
{"formula": "Ti5TaRh2", "space_group": "I4/mmm", "property": "plasma frequency and Fermi velocity", "method": {"name": "r²SCAN", "program": "The DFT code and BoltzTraP2 26.3.1", "known_error": "In our tests on 28 metals, its plasma frequencies missed the measured ones by 13% in the median and were mostly too high, most of all in the magnets Fe and FeSn, at 1.7 and 2.6 times the measured."}, "notes": ["BoltzTraP2 interpolated the bands from 2475 irreducible k-points. The sums over the Fermi surface are at 300 K, without spin–orbit coupling, averaged over magnetic domains. The plasma frequency is Drude's, unscreened. All electrons are taken to have one mean free path λ, which isn't calculated. Correlations that make electrons heavier are left out.", "These are the figures of the magnetic order that is given, and can change much with that order.", "The remaining notes are on the crystal's structure and ground state.", "r²SCAN can give a metal moments that are too large, or that the real one lacks, and can choose the wrong order."], "caution": "The crystal's structure or ground state is in some doubt; see the notes after the results.", "values": {"plasma_frequency_eV": 3.52, "rms_fermi_velocity_1e5_m_per_s": 3.06, "resistivity_times_mean_free_path_1e-16_ohm_m2": 13.9, "lowest_plasma_frequency_eV": 3.21, "highest_plasma_frequency_eV": 4.05, "resistivity_times_mean_free_path_along_best_axis_1e-16_ohm_m2": 10.1, "resistivity_times_mean_free_path_along_worst_axis_1e-16_ohm_m2": 17.2}, "structure": {"cell": {"a": 6.37, "c": 6.211}, "sites": [["Ti", "2a", 0, 0, 0], ["Ti", "8f", 0.25, 0.25, 0.25], ["Ta", "2b", 0, 0, 0.5], ["Rh", "4c", 0, 0.5, 0]], "relaxed_in": "r²SCAN", "starting_structure": "a calculated one from the Alexandria database"}, "ground_state": {"method": "r²SCAN", "program": "dft", "energy_above_hull_meV_per_atom": 95, "magnetic_order": "antiferromagnetic"}, "notes_on_the_results": {"notes": ["The plasma frequency is 3.21 eV in the ab plane and 4.05 along c, with a root mean square of 3.52. On their own k-mesh, these sums have 0.79 states per eV and atom at the Fermi level.", "The resistivity times λ is 17.2 × 10⁻¹⁶ Ω m² in the ab plane and 10.1 along c, with a harmonic mean of 13.9.", "The remaining notes are on the crystal's structure and ground state.", "The crystal's relaxation began in space group I4mm with 8 atoms in the primitive cell, and ended within 0.03 Å of the higher symmetry of space group I4/mmm.", "In its magnetic order, a distortion strains the crystal by up to 0.5%, which is averaged out in the structure that is given."]}, "run_times": {"this_property": ["r²SCAN single point with band energies, 16 runs (16 atoms, 360 k-points, spin-polarised): from 36 s (bands at 60 k-points) to 2.7 min (bands at 326 k-points) on 16 vCPUs, summing to 22 min.", "BoltzTraP2, band interpolation and Boltzmann transport, 5 runs (16 atoms, 30 bands): from 5 s (60 irreducible k-points) to 41 s (2,475 irreducible k-points) on 4 vCPUs (Intel Xeon), summing to 69 s.", "Together these used 6.1 vCPU-hours."]}}